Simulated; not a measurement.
{"formula": "VBO4", "space_group": "P-1", "property": "band gap", "method": {"name": "HSE06, without phonons or spin–orbit coupling, but for the values that name the coupling", "program": "dft"}, "notes": ["Coordinates of k are in the reciprocal axes of the conventional cell."], "caution": "The crystal's structure or ground state is in some doubt; see the notes after the results.", "values": {"band_gap_eV": 4.18, "gap_type": "indirect", "valence_top_at": "Γ", "conduction_bottom_at": "zone-boundary point k = (0, 0.5, −0.5)", "least_direct_gap_eV": 4.23, "least_direct_gap_at": "zone-boundary point k = (0, 0.5, −0.5)", "band_gap_with_spin_orbit_eV": 4.18}, "structure": {"cell": {"a": 7.875, "b": 8.218, "c": 7.892, "alpha": 106.54, "beta": 93.33, "gamma": 116.9}, "sites": [["V", "2i", 0.0035, 0.2659, 0.1503], ["V", "2i", 0.3086, 0.4009, 0.6875], ["V", "2i", 0.4312, 0.0336, 0.2805], ["B", "2i", 0.0041, 0.9333, 0.2425], ["B", "2i", 0.3167, 0.6032, 0.4261], ["B", "2i", 0.3925, 0.746, 0.9594], ["O", "2i", 0.0089, 0.1193, 0.2646], ["O", "2i", 0.0614, 0.1878, 0.9512], ["O", "2i", 0.1315, 0.1701, 0.6603], ["O", "2i", 0.1597, 0.5118, 0.267], ["O", "2i", 0.2003, 0.9697, 0.3115], ["O", "2i", 0.2236, 0.766, 0.9026], ["O", "2i", 0.2392, 0.4975, 0.5521], ["O", "2i", 0.3872, 0.8114, 0.5221], ["O", "2i", 0.3438, 0.5446, 0.9074], ["O", "2i", 0.4589, 0.1648, 0.1435], ["O", "2i", 0.4672, 0.8466, 0.1535], ["O", "2i", 0.481, 0.5825, 0.367]], "relaxed_in": "r²SCAN", "starting_structure": "a calculated one from the Materials Project"}, "ground_state": {"method": "r²SCAN", "program": "dft", "energy_above_hull_meV_per_atom": 47, "band_gap_eV": 2.97, "magnetic_order": "none"}, "notes_on_the_results": {"notes": ["Spin–orbit coupling doesn't change the gap in r²SCAN on this structure, and so is taken not to change HSE06's.", "The remaining notes are on the crystal's structure and ground state.", "The crystal's relaxation moved far from the starting structure.", "Another structure of this formula, one from the Materials Project in space group I-4, lies 30 meV per atom below the crystal."], "on_the_method": {"known_error": "In our tests on 35 oxides of early transition metals to which it gave over 4 eV, HSE06's gap was always wider than the measured one, mostly an edge of absorption, by 1.0 eV on average."}}, "run_times": {"this_property": ["HSE06 single point with band energies (36 atoms, 3×3×3 k-mesh, bands at 7 k-points): 61 s on 32 vCPUs (Intel Xeon).", "r²SCAN+SOC single point with band energies (36 atoms, 3×3×3 k-mesh, with a search for the band edges over many further k-points): 44 s on 16 vCPUs (Intel Xeon).", "Together these used 44 vCPU-minutes.", "Of these, the runs added for a study of the band edges with spin–orbit coupling (methods run: r²SCAN+SOC) used 12 vCPU-minutes.", "A calculation may also rest on runs that weren't added for it."]}}